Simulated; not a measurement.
{"formula": "Zn5Al3", "space_group": "R-3m", "property": "electric field gradients and quadrupole couplings", "method": {"name": "r²SCAN", "program": "dft", "known_error": "In our tests on 74 crystals, 83 quadrupole couplings of various elements lay typically 10% from the measured ones, and within 25% four times in five, though small ones can be far off."}, "notes": ["The gradients are for atoms at rest. Vzz is the tensor's principal value of largest size. A coupling is the size of eQVzz/h, for the isotope's tabulated quadrupole moment Q (Stone, IAEA, INDC(NDS)-0833, 2021). A site's number counts its element's sites in the structure's order."], "caution": "Some of these results are doubtful; see the notes after them.", "values": {"sites": {"Zn1": {"Vzz_1e21_V_per_m2": null}, "Zn2": {"Vzz_1e21_V_per_m2": -3.13, "asymmetry": 0.0, "isotope": "67Zn", "quadrupole_coupling_size_MHz": 9.23, "highest_NQR_line_MHz": 2.77}, "Zn3": {"Vzz_1e21_V_per_m2": -2.75, "asymmetry": 0.16, "isotope": "67Zn", "quadrupole_coupling_size_MHz": 8.13, "highest_NQR_line_MHz": 2.43}, "Al": {"Vzz_1e21_V_per_m2": 0.62, "asymmetry": 0.66, "Vzz_axis": "at right angles to c (towards a neighbouring Zn)", "isotope": "27Al", "quadrupole_coupling_size_MHz": 2.2, "highest_NQR_line_MHz": 0.617}}}, "structure": {"cell": {"a": 5.682, "c": 12.982}, "sites": [["Zn", "3a", 0, 0, 0], ["Zn", "3b", 0, 0, 0.5], ["Zn", "9d", 0.5, 0, 0.5], ["Al", "9e", 0.5, 0, 0]], "relaxed_in": "r²SCAN", "starting_structure": "a calculated one from the Alexandria database"}, "ground_state": {"method": "r²SCAN", "program": "dft", "energy_above_hull_meV_per_atom": 33, "magnetic_order": "none"}, "notes_on_the_results": {"notes": ["In 10²¹ V/m², Vzz comes out as −0.19 (asymmetry 0.00) at Zn1. That isn't given as a value, since it changes much with the k-points.", "At Al, a coarser mesh of k-points changes the gradient by 5%.", "By Löwdin's projections, Al's p orbital along the axis of Vzz holds 0.95 electrons, and the two across it 0.94 each on average. These counts move charge from anions to cations, so they compare only between sites with like neighbours, and to about 0.03 electron. In our tests an imbalance of under 0.2 electron followed the gradient poorly.", "At Zn2 and Zn3, a coarser mesh of k-points may change the gradient by up to a quarter, or by 0.04 × 10²¹ V/m² where it is small."]}, "run_times": {"this_property": ["r²SCAN single point with electric field gradients, 2 runs (8 atoms): 7 s (12×12×12 k-mesh) and 8 s (15×15×15 k-mesh) on 16 vCPUs.", "r²SCAN single point (8 atoms, 9×9×9 k-mesh): 26 s on 4 vCPUs (Intel Xeon).", "Together these used 5.7 vCPU-minutes."]}}